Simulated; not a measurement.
{"material": "amorphous Hf₀.₉Nd₀.₁O₁.₉₅ on GaN", "family": "amorphous insulators on GaN and silicon carbide", "design": {"channel": "GaN", "host": "Hf", "guest": "Nd", "share": 0.1, "nitrogen": 0}, "what": "one periodic stack of amorphous Hf₀.₉Nd₀.₁O₁.₉₅ and GaN(0001), with two interfaces", "formula": "Ga120Hf32Nd4H18N120O79", "method": "Quenched from the melt with the learned potential PET-MAD, and partly relaxed in r²SCAN (our DFT code) with the channel's inner planes held. The barriers use this stack's line-up, HSE06 edges for the channel, and dielectric-dependent PBE0 edges for the vibrating glass. The channel is two mirrored halves, whose backs are capped with hydrogen and face each other across a gap.", "check_against_measurements": {"summary": "Barriers for holes were compared with 18 photoemission values from three groups, mostly of simple oxides on GaN. A change of insulator within one group's values was 0.63 eV off, against 1.03 eV for predicting no change, but among the metal oxides alone it was hardly better than predicting no change. Barriers for electrons failed the same check (1.6 eV off, no better than no change), and oxynitrides, the interface's own dipole and the other properties are unchecked.", "properties": {"barrier for holes": {"bar": "missed, with an error in a change of 0.63 eV, where 0.5 was allowed and predicting no change gives 1.03", "least_change_taken_as_resolved": "0.65 eV"}}, "failed": {"barrier for electrons": "an error in a change of 1.63 eV, against a bar of 0.50 and 1.60 for predicting no change"}}, "known_limit": "Against 12 measured cases on GaN and SiC, ten of this method's conduction edges were within about 0.8 eV, as often high as low. MgO's was about 3 eV too low, and that of an oxide of Al and Ti 1.5 eV too high. So a change in the barrier for electrons between insulators was no better than predicting none. Where our DFT code holds a lanthanide's 4f shell in the core, it uses pslibrary's PAW files with an added f projector. That projector was set by agreement with VASP, so a repeat in VASP isn't wholly independent.", "caveats": ["The learned potential treated Nd as La. DFT has Nd with its 4f shell in the core, so the edges leave out any 4f levels.", "By our own rule, a cell is partly crystallised if its cations' strongest Bragg peak is over half a perfect crystal's. Glassy ones have 0.15 to 0.4 of it, and some lie between.", "The hybrid's gaps of these glasses can miss those of real films by about 2 eV either way. Silica's is 9.9 eV against a measured 8.9 (Afanas'ev and Stesmans, 2000), and MgO's barriers on GaN are 2.3 eV for holes and 0.1 for electrons, against a measured 1.2 and 2.8 (Supardan and colleagues, 2019)."], "against_photoemission": "This very pair wasn't compared. In the check's HfO₂ on GaN, the barrier for holes is 0.31 eV above the median of 2 series of measurements (whose values span 1.3 eV). This design may miss by another amount.", "quench_ps": 13.8, "partly_crystallised": false, "strongest_bragg_peak_of_the_cations": 0.291, "barriers_ev": {"electrons": 1.805, "holes": 1.165}, "r2scan_gap_at_one_k_point_ev": 2.022, "largest_force_left_ev_angstrom": 0.047, "structure_from_learned_potential": {"lattice_angstrom": [[9.567, 5.524, 0.0], [-9.567, 5.524, 0.0], [0.0, 0.0, 45.893]], "sites_fractional": [["Ga", 0.9928, 0.4931, 0.6112], ["Ga", 0.1641, 0.8271, 0.6116], ["Ga", 0.9978, 0.9956, 0.6132], ["Ga", 0.1676, 0.3312, 0.6109], ["Ga", 0.3303, 0.6637, 0.6106], ["Ga", 0.3262, 0.1579, 0.6119], ["Ga", 0.5005, 0.5008, 0.6098], ["Ga", 0.671, 0.8301, 0.6092], ["Ga", 0.4986, 0.996, 0.6037], ["Ga", 0.6608, 0.331, 0.6112], ["Ga", 0.8331, 0.6658, 0.6112], ["Ga", 0.833, 0.1611, 0.6123], ["N", 0.1615, 0.6597, 0.5978], ["N", 0.3316, 0.9951, 0.5966], ["N", 0.1621, 0.1616, 0.5978], ["N", 0.3314, 0.4983, 0.5967], ["N", 0.5019, 0.8307, 0.5964], ["N", 0.4922, 0.3272, 0.5976], ["N", 0.6682, 0.6643, 0.5958], ["N", 0.8352, 0.9987, 0.5972], ["N", 0.6673, 0.1649, 0.5982], ["N", 0.8294, 0.496, 0.5969], ["N", 0.0, 0.8327, 0.5975], ["N", 0.9971, 0.3286, 0.5977], ["Ga", 0.1655, 0.6656, 0.555], ["Ga", 0.3313, 0.9997, 0.5538], ["Ga", 0.1655, 0.1657, 0.5552], ["Ga", 0.3329, 0.4994, 0.5545], ["Ga", 0.5003, 0.8314, 0.5535], ["Ga", 0.4987, 0.3324, 0.555], ["Ga", 0.6674, 0.666, 0.554], ["Ga", 0.8347, 0.0004, 0.5548], ["Ga", 0.669, 0.1685, 0.5543], ["Ga", 0.8333, 0.5002, 0.5548], ["Ga", 0.9996, 0.8336, 0.5551], ["Ga", 0.0, 0.333, 0.5551], ["N", 0.0, 0.5, 0.5408], ["N", 0.1667, 0.8333, 0.5408], ["N", 0.0, 0.0, 0.5408], ["N", 0.1667, 0.3333, 0.5408], ["N", 0.3333, 0.6667, 0.5408], ["N", 0.3333, 0.1667, 0.5408], ["N", 0.5, 0.5, 0.5408], ["N", 0.6667, 0.8333, 0.5408], ["N", 0.5, 0.0, 0.5408], ["N", 0.6667, 0.3333, 0.5408], ["N", 0.8333, 0.6667, 0.5408], ["N", 0.8333, 0.1667, 0.5408], ["Ga", 0.0, 0.5, 0.4982], ["Ga", 0.1667, 0.8333, 0.4982], ["Ga", 0.0, 0.0, 0.4982], ["Ga", 0.1667, 0.3333, 0.4982], ["Ga", 0.3333, 0.6667, 0.4982], ["Ga", 0.3333, 0.1667, 0.4982], ["Ga", 0.5, 0.5, 0.4982], ["Ga", 0.6667, 0.8333, 0.4982], ["Ga", 0.5, 0.0, 0.4982], ["Ga", 0.6667, 0.3333, 0.4982], ["Ga", 0.8333, 0.6667, 0.4982], ["Ga", 0.8333, 0.1667, 0.4982], ["N", 0.1667, 0.6667, 0.4842], ["N", 0.3333, 1.0, 0.4842], ["N", 0.1667, 0.1667, 0.4842], ["N", 0.3333, 0.5, 0.4842], ["N", 0.5, 0.8333, 0.4842], ["N", 0.5, 0.3333, 0.4842], ["N", 0.6667, 0.6667, 0.4842], ["N", 0.8333, 1.0, 0.4842], ["N", 0.6667, 0.1667, 0.4842], ["N", 0.8333, 0.5, 0.4842], ["N", 0.0, 0.8333, 0.4842], ["N", 1.0, 0.3333, 0.4842], ["Ga", 0.1667, 0.6667, 0.4416], ["Ga", 0.3333, 1.0, 0.4416], ["Ga", 0.1667, 0.1667, 0.4416], ["Ga", 0.3333, 0.5, 0.4416], ["Ga", 0.5, 0.8333, 0.4416], ["Ga", 0.5, 0.3333, 0.4416], ["Ga", 0.6667, 0.6667, 0.4416], ["Ga", 0.8333, 1.0, 0.4416], ["Ga", 0.6667, 0.1667, 0.4416], ["Ga", 0.8333, 0.5, 0.4416], ["Ga", 0.0, 0.8333, 0.4416], ["Ga", 1.0, 0.3333, 0.4416], ["N", 0.0, 0.5, 0.4276], ["N", 0.1667, 0.8333, 0.4276], ["N", 0.0, 0.0, 0.4276], ["N", 0.1667, 0.3333, 0.4276], ["N", 0.3333, 0.6667, 0.4276], ["N", 0.3333, 0.1667, 0.4276], ["N", 0.5, 0.5, 0.4276], ["N", 0.6667, 0.8333, 0.4276], ["N", 0.5, 0.0, 0.4276], ["N", 0.6667, 0.3333, 0.4276], ["N", 0.8333, 0.6667, 0.4276], ["N", 0.8333, 0.1667, 0.4276], ["Ga", 0.0, 0.5, 0.385], ["Ga", 0.1667, 0.8333, 0.385], ["Ga", 0.0, 0.0, 0.385], ["Ga", 0.1667, 0.3333, 0.385], ["Ga", 0.3333, 0.6667, 0.385], ["Ga", 0.3333, 0.1667, 0.385], ["Ga", 0.5, 0.5, 0.385], ["Ga", 0.6667, 0.8333, 0.385], ["Ga", 0.5, 0.0, 0.385], ["Ga", 0.6667, 0.3333, 0.385], ["Ga", 0.8333, 0.6667, 0.385], ["Ga", 0.8333, 0.1667, 0.385], ["N", 0.1667, 0.6667, 0.3711], ["N", 0.3333, 1.0, 0.3711], ["N", 0.1667, 0.1667, 0.3711], ["N", 0.3333, 0.5, 0.3711], ["N", 0.5, 0.8333, 0.3711], ["N", 0.5, 0.3333, 0.3711], ["N", 0.6667, 0.6667, 0.3711], ["N", 0.8333, 1.0, 0.3711], ["N", 0.6667, 0.1667, 0.3711], ["N", 0.8333, 0.5, 0.3711], ["N", 0.0, 0.8333, 0.3711], ["N", 1.0, 0.3333, 0.3711], ["H", 0.3333, 1.0, 0.3488], ["H", 0.1667, 0.1667, 0.3488], ["H", 0.3333, 0.5, 0.3488], ["H", 0.5, 0.8333, 0.3488], ["H", 0.6667, 0.6667, 0.3488], ["H", 0.6667, 0.1667, 0.3488], ["H", 0.8333, 0.5, 0.3488], ["H", 0.0, 0.8333, 0.3488], ["H", 1.0, 0.3333, 0.3488], ["Ga", 0.9978, 0.5056, 0.9989], ["Ga", 0.1669, 0.8335, 0.9991], ["Ga", 0.0075, 0.0064, 0.0014], ["Ga", 0.1656, 0.3381, 0.9984], ["Ga", 0.3316, 0.6656, 0.0013], ["Ga", 0.3342, 0.1697, 0.004], ["Ga", 0.496, 0.5024, 0.9997], ["Ga", 0.6695, 0.8394, 0.0009], ["Ga", 0.4926, 0.9965, 0.0007], ["Ga", 0.669, 0.339, 0.9999], ["Ga", 0.834, 0.6723, 0.9991], ["Ga", 0.8342, 0.1729, 0.9984], ["N", 0.1639, 0.6682, 0.014], ["N", 0.3301, 0.9989, 0.015], ["N", 0.1685, 0.1745, 0.0147], ["N", 0.331, 0.4998, 0.0146], ["N", 0.5007, 0.834, 0.0145], ["N", 0.503, 0.3383, 0.0146], ["N", 0.666, 0.6696, 0.013], ["N", 0.8386, 0.0076, 0.0138], ["N", 0.6629, 0.1675, 0.0128], ["N", 0.8329, 0.5058, 0.0137], ["N", 0.0013, 0.8348, 0.0139], ["N", 0.9974, 0.3383, 0.0133], ["Ga", 0.1658, 0.6667, 0.0564], ["Ga", 0.3327, 0.9988, 0.0571], ["Ga", 0.1664, 0.1683, 0.057], ["Ga", 0.3327, 0.4993, 0.0566], ["Ga", 0.5001, 0.8332, 0.0568], ["Ga", 0.5014, 0.3348, 0.0568], ["Ga", 0.6667, 0.6667, 0.0561], ["Ga", 0.8343, 0.0017, 0.0564], ["Ga", 0.6665, 0.1669, 0.0559], ["Ga", 0.8338, 0.501, 0.0563], ["Ga", 0.0004, 0.833, 0.0564], ["Ga", 0.9997, 0.3341, 0.0558], ["N", 0.0, 0.5, 0.0705], ["N", 0.1667, 0.8333, 0.0705], ["N", 0.0, 0.0, 0.0705], ["N", 0.1667, 0.3333, 0.0705], ["N", 0.3333, 0.6667, 0.0705], ["N", 0.3333, 0.1667, 0.0705], ["N", 0.5, 0.5, 0.0705], ["N", 0.6667, 0.8333, 0.0705], ["N", 0.5, 0.0, 0.0705], ["N", 0.6667, 0.3333, 0.0705], ["N", 0.8333, 0.6667, 0.0705], ["N", 0.8333, 0.1667, 0.0705], ["Ga", 0.0, 0.5, 0.1132], ["Ga", 0.1667, 0.8333, 0.1132], ["Ga", 0.0, 0.0, 0.1132], ["Ga", 0.1667, 0.3333, 0.1132], ["Ga", 0.3333, 0.6667, 0.1132], ["Ga", 0.3333, 0.1667, 0.1132], ["Ga", 0.5, 0.5, 0.1132], ["Ga", 0.6667, 0.8333, 0.1132], ["Ga", 0.5, 0.0, 0.1132], ["Ga", 0.6667, 0.3333, 0.1132], ["Ga", 0.8333, 0.6667, 0.1132], ["Ga", 0.8333, 0.1667, 0.1132], ["N", 0.1667, 0.6667, 0.1271], ["N", 0.3333, 1.0, 0.1271], ["N", 0.1667, 0.1667, 0.1271], ["N", 0.3333, 0.5, 0.1271], ["N", 0.5, 0.8333, 0.1271], ["N", 0.5, 0.3333, 0.1271], ["N", 0.6667, 0.6667, 0.1271], ["N", 0.8333, 1.0, 0.1271], ["N", 0.6667, 0.1667, 0.1271], ["N", 0.8333, 0.5, 0.1271], ["N", 0.0, 0.8333, 0.1271], ["N", 1.0, 0.3333, 0.1271], ["Ga", 0.1667, 0.6667, 0.1698], ["Ga", 0.3333, 1.0, 0.1698], ["Ga", 0.1667, 0.1667, 0.1698], ["Ga", 0.3333, 0.5, 0.1698], ["Ga", 0.5, 0.8333, 0.1698], ["Ga", 0.5, 0.3333, 0.1698], ["Ga", 0.6667, 0.6667, 0.1698], ["Ga", 0.8333, 1.0, 0.1698], ["Ga", 0.6667, 0.1667, 0.1698], ["Ga", 0.8333, 0.5, 0.1698], ["Ga", 0.0, 0.8333, 0.1698], ["Ga", 1.0, 0.3333, 0.1698], ["N", 0.0, 0.5, 0.1837], ["N", 0.1667, 0.8333, 0.1837], ["N", 0.0, 0.0, 0.1837], ["N", 0.1667, 0.3333, 0.1837], ["N", 0.3333, 0.6667, 0.1837], ["N", 0.3333, 0.1667, 0.1837], ["N", 0.5, 0.5, 0.1837], ["N", 0.6667, 0.8333, 0.1837], ["N", 0.5, 0.0, 0.1837], ["N", 0.6667, 0.3333, 0.1837], ["N", 0.8333, 0.6667, 0.1837], ["N", 0.8333, 0.1667, 0.1837], ["Ga", 0.0, 0.5, 0.2264], ["Ga", 0.1667, 0.8333, 0.2264], ["Ga", 0.0, 0.0, 0.2264], ["Ga", 0.1667, 0.3333, 0.2264], ["Ga", 0.3333, 0.6667, 0.2264], ["Ga", 0.3333, 0.1667, 0.2264], ["Ga", 0.5, 0.5, 0.2264], ["Ga", 0.6667, 0.8333, 0.2264], ["Ga", 0.5, 0.0, 0.2264], ["Ga", 0.6667, 0.3333, 0.2264], ["Ga", 0.8333, 0.6667, 0.2264], ["Ga", 0.8333, 0.1667, 0.2264], ["N", 0.1667, 0.6667, 0.2403], ["N", 0.3333, 1.0, 0.2403], ["N", 0.1667, 0.1667, 0.2403], ["N", 0.3333, 0.5, 0.2403], ["N", 0.5, 0.8333, 0.2403], ["N", 0.5, 0.3333, 0.2403], ["N", 0.6667, 0.6667, 0.2403], ["N", 0.8333, 1.0, 0.2403], ["N", 0.6667, 0.1667, 0.2403], ["N", 0.8333, 0.5, 0.2403], ["N", 0.0, 0.8333, 0.2403], ["N", 1.0, 0.3333, 0.2403], ["H", 0.3333, 1.0, 0.2625], ["H", 0.1667, 0.1667, 0.2625], ["H", 0.3333, 0.5, 0.2625], ["H", 0.5, 0.8333, 0.2625], ["H", 0.6667, 0.6667, 0.2625], ["H", 0.6667, 0.1667, 0.2625], ["H", 0.8333, 0.5, 0.2625], ["H", 0.0, 0.8333, 0.2625], ["H", 1.0, 0.3333, 0.2625], ["O", 0.0366, 0.9983, 0.9617], ["O", 0.1161, 0.4752, 0.705], ["Nd", 0.6351, 0.7592, 0.7736], ["O", 0.5021, 0.825, 0.9116], ["O", 0.615, 0.1347, 0.8028], ["Hf", 0.3835, 0.5559, 0.8305], ["O", 0.3146, 0.7209, 0.7244], ["O", 0.1199, 0.0067, 0.7559], ["O", 0.7425, 0.9867, 0.8023], ["O", 0.2832, 0.9195, 0.9058], ["Hf", 0.0184, 0.3334, 0.6738], ["O", 0.4054, 0.0456, 0.7075], ["Hf", 0.8104, 0.1934, 0.8865], ["O", 0.6886, 0.829, 0.6494], ["O", 0.4698, 0.4763, 0.9602], ["O", 0.6473, 0.4531, 0.6997], ["O", 0.9732, 0.5102, 0.958], ["O", 0.0809, 0.8022, 0.7101], ["Hf", 0.9148, 0.9833, 0.8171], ["O", 0.874, 0.8608, 0.7814], ["O", 0.6225, 0.9621, 0.7525], ["O", 0.3691, 0.189, 0.9105], ["O", 0.0496, 0.7118, 0.7647], ["O", 0.3641, 0.9561, 0.7606], ["O", 0.1411, 0.5132, 0.7628], ["Hf", 0.0526, 0.1293, 0.7348], ["O", 0.7524, 0.5133, 0.8436], ["Hf", 0.5005, 0.6865, 0.6712], ["O", 0.3087, 0.6541, 0.9625], ["O", 0.8105, 0.1772, 0.9582], ["Hf", 0.834, 0.5362, 0.9296], ["O", 0.0377, 0.9498, 0.9093], ["Hf", 0.9469, 0.8033, 0.7455], ["O", 0.6412, 0.4, 0.7846], ["O", 0.2943, 0.128, 0.6512], ["O", 0.8436, 0.6579, 0.6507], ["O", 0.9539, 0.4528, 0.6518], ["O", 0.3442, 0.1651, 0.964], ["Hf", 0.0519, 0.4068, 0.9323], ["O", 0.4746, 0.3062, 0.74], ["O", 0.5098, 0.5296, 0.649], ["O", 0.4729, 0.9592, 0.9604], ["Nd", 0.0195, 0.5369, 0.8669], ["O", 0.4626, 0.7587, 0.8132], ["Hf", 0.466, 0.9203, 0.7252], ["Nd", 0.2113, 0.8661, 0.8039], ["O", 0.7917, 0.0012, 0.9104], ["O", 0.4069, 0.963, 0.8444], ["O", 0.6723, 0.3723, 0.9592], ["O", 0.7018, 0.8761, 0.9609], ["Hf", 0.0759, 0.3741, 0.7962], ["O", 0.0951, 0.98, 0.8177], ["O", 0.6888, 0.9938, 0.8598], ["Hf", 0.8587, 0.8727, 0.937], ["Hf", 0.4193, 0.0855, 0.8796], ["Hf", 0.5827, 0.4676, 0.8657], ["O", 0.6107, 0.1179, 0.9042], ["O", 0.9846, 0.9772, 0.6552], ["Nd", 0.4234, 0.3279, 0.6814], ["O", 0.6318, 0.4503, 0.9068], ["O", 0.1657, 0.3366, 0.6511], ["O", 0.9029, 0.9247, 0.7153], ["Hf", 0.8158, 0.9779, 0.6796], ["O", 0.8778, 0.3455, 0.7959], ["O", 0.7575, 0.6363, 0.7466], ["O", 0.8422, 0.6932, 0.9578], ["O", 0.3717, 0.3764, 0.852], ["O", 0.8949, 0.513, 0.7145], ["O", 0.3399, 0.188, 0.7931], ["O", 0.3976, 0.5248, 0.6978], ["O", 0.9592, 0.1854, 0.7667], ["Hf", 0.3105, 0.7713, 0.9318], ["O", 0.0901, 0.7502, 0.8449], ["Hf", 0.4935, 0.3368, 0.9409], ["O", 0.2773, 0.3875, 0.8007], ["O", 0.8628, 0.3894, 0.9084], ["Hf", 0.6477, 0.8207, 0.8857], ["Hf", 0.0936, 0.6343, 0.729], ["O", 0.1897, 0.8447, 0.958], ["Hf", 0.4483, 0.3954, 0.7789], ["O", 0.2257, 0.3103, 0.7428], ["Hf", 0.757, 0.1525, 0.7709], ["Hf", 0.2371, 0.1935, 0.8294], ["Hf", 0.2078, 0.0132, 0.9359], ["Hf", 0.7069, 0.3363, 0.8213], ["O", 0.7171, 0.2522, 0.7409], ["O", 0.8437, 0.1451, 0.6528], ["O", 0.6027, 0.8777, 0.6964], ["Hf", 0.283, 0.5061, 0.7326], ["O", 0.9502, 0.6724, 0.8969], ["O", 0.6493, 0.3374, 0.6506], ["O", 0.1745, 0.5898, 0.9098], ["O", 0.05, 0.1913, 0.8241], ["O", 0.5334, 0.6362, 0.8638], ["O", 0.1367, 0.3378, 0.9594], ["Hf", 0.1412, 0.9581, 0.676], ["Hf", 0.0322, 0.861, 0.8703], ["O", 0.2314, 0.061, 0.8622], ["O", 0.2103, 0.1214, 0.7066], ["Hf", 0.7026, 0.4271, 0.7399], ["O", 0.5425, 0.5589, 0.8078], ["O", 0.9503, 0.1691, 0.7021], ["Hf", 0.3258, 0.0995, 0.7425], ["O", 0.1729, 0.5126, 0.8296], ["O", 0.3611, 0.697, 0.6493], ["O", 0.7406, 0.7378, 0.9067], ["O", 0.4565, 0.5581, 0.755], ["O", 0.1727, 0.8385, 0.6505], ["Hf", 0.6491, 0.0145, 0.9393], ["O", 0.0108, 0.2847, 0.8968], ["Hf", 0.8046, 0.4949, 0.6723], ["O", 0.8244, 0.2977, 0.8511], ["O", 0.5396, 0.265, 0.8525], ["O", 0.8674, 0.872, 0.8538], ["Hf", 0.5674, 0.9601, 0.8258]]}, "structure_after_r2scan": {"lattice_angstrom": [[9.567, 5.524, 0.0], [-9.567, 5.524, 0.0], [0.0, 0.0, 45.893]], "sites_fractional": [["Ga", 0.994, 0.4922, 0.6119], ["Ga", 0.1654, 0.8274, 0.612], ["Ga", 0.9996, 0.9954, 0.6135], ["Ga", 0.1693, 0.3313, 0.6115], ["Ga", 0.3323, 0.6637, 0.6115], ["Ga", 0.3282, 0.1584, 0.6127], ["Ga", 0.5019, 0.5001, 0.6103], ["Ga", 0.6725, 0.8301, 0.6099], ["Ga", 0.4996, 0.9963, 0.6045], ["Ga", 0.6623, 0.3312, 0.6119], ["Ga", 0.8344, 0.6656, 0.612], ["Ga", 0.8347, 0.1608, 0.613], ["N", 0.1631, 0.6596, 0.5983], ["N", 0.3326, 0.9954, 0.5969], ["N", 0.1639, 0.1617, 0.5981], ["N", 0.3331, 0.4986, 0.597], ["N", 0.5032, 0.8309, 0.5969], ["N", 0.4941, 0.3272, 0.5978], ["N", 0.6696, 0.6641, 0.5962], ["N", 0.8366, 0.9985, 0.5975], ["N", 0.6689, 0.165, 0.5986], ["N", 0.8312, 0.4962, 0.5973], ["N", 0.0009, 0.8321, 0.5977], ["N", 0.9988, 0.3285, 0.598], ["Ga", 0.1657, 0.6654, 0.5554], ["Ga", 0.3315, 0.9998, 0.5542], ["Ga", 0.1657, 0.1657, 0.5555], ["Ga", 0.3331, 0.4994, 0.5549], ["Ga", 0.5004, 0.8315, 0.554], ["Ga", 0.4988, 0.3324, 0.5553], ["Ga", 0.6676, 0.666, 0.5544], ["Ga", 0.8349, 0.0004, 0.5551], ["Ga", 0.6692, 0.1686, 0.5547], ["Ga", 0.8335, 0.5003, 0.5551], ["Ga", 0.9995, 0.8335, 0.5554], ["Ga", 0.0002, 0.333, 0.5554], ["N", 0.0, 0.5, 0.5408], ["N", 0.1667, 0.8333, 0.5408], ["N", 0.0, 0.0, 0.5408], ["N", 0.1667, 0.3333, 0.5408], ["N", 0.3333, 0.6667, 0.5408], ["N", 0.3333, 0.1667, 0.5408], ["N", 0.5, 0.5, 0.5408], ["N", 0.6667, 0.8333, 0.5408], ["N", 0.5, 0.0, 0.5408], ["N", 0.6667, 0.3333, 0.5408], ["N", 0.8333, 0.6667, 0.5408], ["N", 0.8333, 0.1667, 0.5408], ["Ga", 0.0, 0.5, 0.4982], ["Ga", 0.1667, 0.8333, 0.4982], ["Ga", 0.0, 0.0, 0.4982], ["Ga", 0.1667, 0.3333, 0.4982], ["Ga", 0.3333, 0.6667, 0.4982], ["Ga", 0.3333, 0.1667, 0.4982], ["Ga", 0.5, 0.5, 0.4982], ["Ga", 0.6667, 0.8333, 0.4982], ["Ga", 0.5, 0.0, 0.4982], ["Ga", 0.6667, 0.3333, 0.4982], ["Ga", 0.8333, 0.6667, 0.4982], ["Ga", 0.8333, 0.1667, 0.4982], ["N", 0.1667, 0.6667, 0.4842], ["N", 0.3333, 1.0, 0.4842], ["N", 0.1667, 0.1667, 0.4842], ["N", 0.3333, 0.5, 0.4842], ["N", 0.5, 0.8333, 0.4842], ["N", 0.5, 0.3333, 0.4842], ["N", 0.6667, 0.6667, 0.4842], ["N", 0.8333, 1.0, 0.4842], ["N", 0.6667, 0.1667, 0.4842], ["N", 0.8333, 0.5, 0.4842], ["N", 0.0, 0.8333, 0.4842], ["N", 1.0, 0.3333, 0.4842], ["Ga", 0.1667, 0.6667, 0.4416], ["Ga", 0.3333, 1.0, 0.4416], ["Ga", 0.1667, 0.1667, 0.4416], ["Ga", 0.3333, 0.5, 0.4416], ["Ga", 0.5, 0.8333, 0.4416], ["Ga", 0.5, 0.3333, 0.4416], ["Ga", 0.6667, 0.6667, 0.4416], ["Ga", 0.8333, 1.0, 0.4416], ["Ga", 0.6667, 0.1667, 0.4416], ["Ga", 0.8333, 0.5, 0.4416], ["Ga", 0.0, 0.8333, 0.4416], ["Ga", 1.0, 0.3333, 0.4416], ["N", 0.0, 0.5, 0.4276], ["N", 0.1667, 0.8333, 0.4276], ["N", 0.0, 0.0, 0.4276], ["N", 0.1667, 0.3333, 0.4276], ["N", 0.3333, 0.6667, 0.4276], ["N", 0.3333, 0.1667, 0.4276], ["N", 0.5, 0.5, 0.4276], ["N", 0.6667, 0.8333, 0.4276], ["N", 0.5, 0.0, 0.4276], ["N", 0.6667, 0.3333, 0.4276], ["N", 0.8333, 0.6667, 0.4276], ["N", 0.8333, 0.1667, 0.4276], ["Ga", 0.0, 0.5, 0.385], ["Ga", 0.1667, 0.8333, 0.385], ["Ga", 0.0, 0.0, 0.385], ["Ga", 0.1667, 0.3333, 0.385], ["Ga", 0.3333, 0.6667, 0.385], ["Ga", 0.3333, 0.1667, 0.385], ["Ga", 0.5, 0.5, 0.385], ["Ga", 0.6667, 0.8333, 0.385], ["Ga", 0.5, 0.0, 0.385], ["Ga", 0.6667, 0.3333, 0.385], ["Ga", 0.8333, 0.6667, 0.385], ["Ga", 0.8333, 0.1667, 0.385], ["N", 0.1667, 0.6667, 0.3711], ["N", 0.3333, 1.0, 0.3711], ["N", 0.1667, 0.1667, 0.3711], ["N", 0.3333, 0.5, 0.3711], ["N", 0.5, 0.8333, 0.3711], ["N", 0.5, 0.3333, 0.3711], ["N", 0.6667, 0.6667, 0.3711], ["N", 0.8333, 1.0, 0.3711], ["N", 0.6667, 0.1667, 0.3711], ["N", 0.8333, 0.5, 0.3711], ["N", 0.0, 0.8333, 0.3711], ["N", 1.0, 0.3333, 0.3711], ["H", 0.3333, 1.0, 0.3488], ["H", 0.1667, 0.1667, 0.3488], ["H", 0.3333, 0.5, 0.3488], ["H", 0.5, 0.8333, 0.3488], ["H", 0.6667, 0.6667, 0.3488], ["H", 0.6667, 0.1667, 0.3488], ["H", 0.8333, 0.5, 0.3488], ["H", 0.0, 0.8333, 0.3488], ["H", 1.0, 0.3333, 0.3488], ["Ga", 0.9986, 0.5062, 0.9987], ["Ga", 0.1685, 0.8348, 0.9987], ["Ga", 0.009, 0.0071, 0.0012], ["Ga", 0.1656, 0.3384, 0.9986], ["Ga", 0.3308, 0.665, 0.0004], ["Ga", 0.3358, 0.1709, 0.0035], ["Ga", 0.497, 0.5031, 0.9996], ["Ga", 0.6712, 0.8401, 0.0005], ["Ga", 0.4945, 0.9969, 0.0005], ["Ga", 0.6697, 0.3398, 0.9996], ["Ga", 0.8356, 0.6731, 0.9988], ["Ga", 0.8346, 0.1733, 0.9987], ["N", 0.165, 0.6693, 0.0138], ["N", 0.3319, 1.0, 0.0147], ["N", 0.17, 0.1752, 0.0146], ["N", 0.3318, 0.5007, 0.0144], ["N", 0.5009, 0.8331, 0.014], ["N", 0.5041, 0.3393, 0.0146], ["N", 0.6676, 0.6703, 0.0128], ["N", 0.84, 0.0082, 0.0138], ["N", 0.6632, 0.1682, 0.0129], ["N", 0.8339, 0.5064, 0.0135], ["N", 0.0029, 0.8356, 0.0138], ["N", 0.998, 0.3393, 0.0134], ["Ga", 0.1659, 0.6669, 0.0562], ["Ga", 0.3328, 0.999, 0.0569], ["Ga", 0.1667, 0.1684, 0.0568], ["Ga", 0.3328, 0.4996, 0.0564], ["Ga", 0.5, 0.8328, 0.0565], ["Ga", 0.5014, 0.3349, 0.0567], ["Ga", 0.6669, 0.6669, 0.0559], ["Ga", 0.8346, 0.0018, 0.0563], ["Ga", 0.6663, 0.167, 0.0559], ["Ga", 0.8338, 0.5011, 0.0561], ["Ga", 0.0006, 0.8331, 0.0562], ["Ga", 0.9998, 0.3343, 0.0559], ["N", 0.0, 0.5, 0.0705], ["N", 0.1667, 0.8333, 0.0705], ["N", 0.0, 0.0, 0.0705], ["N", 0.1667, 0.3333, 0.0705], ["N", 0.3333, 0.6667, 0.0705], ["N", 0.3333, 0.1667, 0.0705], ["N", 0.5, 0.5, 0.0705], ["N", 0.6667, 0.8333, 0.0705], ["N", 0.5, 0.0, 0.0705], ["N", 0.6667, 0.3333, 0.0705], ["N", 0.8333, 0.6667, 0.0705], ["N", 0.8333, 0.1667, 0.0705], ["Ga", 0.0, 0.5, 0.1132], ["Ga", 0.1667, 0.8333, 0.1132], ["Ga", 0.0, 0.0, 0.1132], ["Ga", 0.1667, 0.3333, 0.1132], ["Ga", 0.3333, 0.6667, 0.1132], ["Ga", 0.3333, 0.1667, 0.1132], ["Ga", 0.5, 0.5, 0.1132], ["Ga", 0.6667, 0.8333, 0.1132], ["Ga", 0.5, 0.0, 0.1132], ["Ga", 0.6667, 0.3333, 0.1132], ["Ga", 0.8333, 0.6667, 0.1132], ["Ga", 0.8333, 0.1667, 0.1132], ["N", 0.1667, 0.6667, 0.1271], ["N", 0.3333, 1.0, 0.1271], ["N", 0.1667, 0.1667, 0.1271], ["N", 0.3333, 0.5, 0.1271], ["N", 0.5, 0.8333, 0.1271], ["N", 0.5, 0.3333, 0.1271], ["N", 0.6667, 0.6667, 0.1271], ["N", 0.8333, 1.0, 0.1271], ["N", 0.6667, 0.1667, 0.1271], ["N", 0.8333, 0.5, 0.1271], ["N", 0.0, 0.8333, 0.1271], ["N", 1.0, 0.3333, 0.1271], ["Ga", 0.1667, 0.6667, 0.1698], ["Ga", 0.3333, 1.0, 0.1698], ["Ga", 0.1667, 0.1667, 0.1698], ["Ga", 0.3333, 0.5, 0.1698], ["Ga", 0.5, 0.8333, 0.1698], ["Ga", 0.5, 0.3333, 0.1698], ["Ga", 0.6667, 0.6667, 0.1698], ["Ga", 0.8333, 1.0, 0.1698], ["Ga", 0.6667, 0.1667, 0.1698], ["Ga", 0.8333, 0.5, 0.1698], ["Ga", 0.0, 0.8333, 0.1698], ["Ga", 1.0, 0.3333, 0.1698], ["N", 0.0, 0.5, 0.1837], ["N", 0.1667, 0.8333, 0.1837], ["N", 0.0, 0.0, 0.1837], ["N", 0.1667, 0.3333, 0.1837], ["N", 0.3333, 0.6667, 0.1837], ["N", 0.3333, 0.1667, 0.1837], ["N", 0.5, 0.5, 0.1837], ["N", 0.6667, 0.8333, 0.1837], ["N", 0.5, 0.0, 0.1837], ["N", 0.6667, 0.3333, 0.1837], ["N", 0.8333, 0.6667, 0.1837], ["N", 0.8333, 0.1667, 0.1837], ["Ga", 0.0, 0.5, 0.2264], ["Ga", 0.1667, 0.8333, 0.2264], ["Ga", 0.0, 0.0, 0.2264], ["Ga", 0.1667, 0.3333, 0.2264], ["Ga", 0.3333, 0.6667, 0.2264], ["Ga", 0.3333, 0.1667, 0.2264], ["Ga", 0.5, 0.5, 0.2264], ["Ga", 0.6667, 0.8333, 0.2264], ["Ga", 0.5, 0.0, 0.2264], ["Ga", 0.6667, 0.3333, 0.2264], ["Ga", 0.8333, 0.6667, 0.2264], ["Ga", 0.8333, 0.1667, 0.2264], ["N", 0.1667, 0.6667, 0.2403], ["N", 0.3333, 1.0, 0.2403], ["N", 0.1667, 0.1667, 0.2403], ["N", 0.3333, 0.5, 0.2403], ["N", 0.5, 0.8333, 0.2403], ["N", 0.5, 0.3333, 0.2403], ["N", 0.6667, 0.6667, 0.2403], ["N", 0.8333, 1.0, 0.2403], ["N", 0.6667, 0.1667, 0.2403], ["N", 0.8333, 0.5, 0.2403], ["N", 0.0, 0.8333, 0.2403], ["N", 1.0, 0.3333, 0.2403], ["H", 0.3333, 1.0, 0.2625], ["H", 0.1667, 0.1667, 0.2625], ["H", 0.3333, 0.5, 0.2625], ["H", 0.5, 0.8333, 0.2625], ["H", 0.6667, 0.6667, 0.2625], ["H", 0.6667, 0.1667, 0.2625], ["H", 0.8333, 0.5, 0.2625], ["H", 0.0, 0.8333, 0.2625], ["H", 1.0, 0.3333, 0.2625], ["O", 0.0431, 0.0008, 0.9616], ["O", 0.1209, 0.4735, 0.7056], ["Nd", 0.64, 0.7546, 0.7762], ["O", 0.51, 0.8264, 0.9113], ["O", 0.6235, 0.1358, 0.8035], ["Hf", 0.3864, 0.5553, 0.8314], ["O", 0.3216, 0.7188, 0.7252], ["O", 0.1283, 0.0064, 0.7567], ["O", 0.742, 0.9814, 0.8028], ["O", 0.2944, 0.9247, 0.9058], ["Hf", 0.0225, 0.3323, 0.6746], ["O", 0.4133, 0.0433, 0.7077], ["Hf", 0.8206, 0.2026, 0.8867], ["O", 0.693, 0.8268, 0.6497], ["O", 0.4746, 0.4799, 0.9601], ["O", 0.652, 0.4509, 0.7008], ["O", 0.9767, 0.5141, 0.9579], ["O", 0.0922, 0.8057, 0.7111], ["Hf", 0.9181, 0.9878, 0.8168], ["O", 0.8802, 0.8651, 0.7809], ["O", 0.6272, 0.9549, 0.7534], ["O", 0.3764, 0.1911, 0.9099], ["O", 0.0593, 0.7158, 0.7658], ["O", 0.3723, 0.9563, 0.7613], ["O", 0.1467, 0.5126, 0.7634], ["Hf", 0.0589, 0.1282, 0.7357], ["O", 0.7634, 0.5166, 0.8436], ["Hf", 0.5062, 0.6827, 0.672], ["O", 0.2988, 0.6475, 0.9615], ["O", 0.8075, 0.1762, 0.959], ["Hf", 0.8382, 0.542, 0.9287], ["O", 0.0449, 0.9519, 0.9086], ["Hf", 0.9515, 0.8014, 0.7463], ["O", 0.6452, 0.3978, 0.785], ["O", 0.3016, 0.1313, 0.652], ["O", 0.8466, 0.657, 0.6515], ["O", 0.9557, 0.4502, 0.6525], ["O", 0.3502, 0.1697, 0.9636], ["Hf", 0.0657, 0.4212, 0.9323], ["O", 0.4791, 0.3037, 0.7406], ["O", 0.5125, 0.5244, 0.6496], ["O", 0.4778, 0.9567, 0.9603], ["Nd", 0.0258, 0.5432, 0.8671], ["O", 0.4688, 0.7549, 0.8136], ["Hf", 0.4733, 0.9174, 0.726], ["Nd", 0.2176, 0.8805, 0.8043], ["O", 0.7997, 0.0056, 0.9102], ["O", 0.4066, 0.964, 0.843], ["O", 0.6738, 0.3751, 0.9591], ["O", 0.7081, 0.8786, 0.9608], ["Hf", 0.0805, 0.3752, 0.7973], ["O", 0.0941, 0.9796, 0.8199], ["O", 0.6878, 0.9985, 0.86], ["Hf", 0.8666, 0.8794, 0.9365], ["Hf", 0.427, 0.0887, 0.8791], ["Hf", 0.5909, 0.4717, 0.8647], ["O", 0.6186, 0.124, 0.9041], ["O", 0.9902, 0.9786, 0.6552], ["Nd", 0.4308, 0.3286, 0.6825], ["O", 0.6377, 0.4565, 0.9062], ["O", 0.1688, 0.3368, 0.6516], ["O", 0.9138, 0.9233, 0.7146], ["Hf", 0.8217, 0.9768, 0.6803], ["O", 0.8826, 0.3439, 0.7954], ["O", 0.7616, 0.6351, 0.7484], ["O", 0.8474, 0.6967, 0.9576], ["O", 0.3754, 0.3762, 0.8532], ["O", 0.9015, 0.5161, 0.7157], ["O", 0.344, 0.1874, 0.7953], ["O", 0.4051, 0.5209, 0.6988], ["O", 0.9629, 0.1782, 0.7679], ["Hf", 0.3194, 0.7766, 0.9311], ["O", 0.0969, 0.7544, 0.8445], ["Hf", 0.4982, 0.3419, 0.9402], ["O", 0.2812, 0.3872, 0.8017], ["O", 0.8722, 0.3972, 0.9083], ["Hf", 0.658, 0.8246, 0.8848], ["Hf", 0.1019, 0.6352, 0.7302], ["O", 0.1961, 0.8494, 0.9578], ["Hf", 0.4512, 0.3928, 0.7796], ["O", 0.23, 0.3089, 0.7443], ["Hf", 0.7614, 0.149, 0.7713], ["Hf", 0.24, 0.1969, 0.8307], ["Hf", 0.2147, 0.0171, 0.9352], ["Hf", 0.7165, 0.3392, 0.8213], ["O", 0.7206, 0.2482, 0.7411], ["O", 0.8475, 0.1444, 0.6533], ["O", 0.6092, 0.8742, 0.6971], ["Hf", 0.289, 0.5049, 0.7335], ["O", 0.9552, 0.6772, 0.8963], ["O", 0.6517, 0.3381, 0.6514], ["O", 0.1823, 0.6, 0.9078], ["O", 0.052, 0.1938, 0.825], ["O", 0.5381, 0.6373, 0.8643], ["O", 0.1369, 0.34, 0.9598], ["Hf", 0.1452, 0.9591, 0.6767], ["Hf", 0.0353, 0.8643, 0.869], ["O", 0.2381, 0.0639, 0.8625], ["O", 0.2194, 0.1248, 0.7069], ["Hf", 0.7079, 0.4252, 0.7409], ["O", 0.5473, 0.5539, 0.8094], ["O", 0.956, 0.1673, 0.7028], ["Hf", 0.333, 0.0968, 0.7418], ["O", 0.175, 0.5119, 0.8307], ["O", 0.3662, 0.6931, 0.6503], ["O", 0.7487, 0.7423, 0.9066], ["O", 0.4598, 0.5587, 0.7567], ["O", 0.1748, 0.8393, 0.6509], ["Hf", 0.6541, 0.0163, 0.9386], ["O", 0.0194, 0.2921, 0.8978], ["Hf", 0.8088, 0.4945, 0.6732], ["O", 0.8407, 0.3094, 0.8512], ["O", 0.5493, 0.2688, 0.8524], ["O", 0.8652, 0.8764, 0.8538], ["Hf", 0.5682, 0.958, 0.8257]]}, "definitions": "The barrier for holes is the channel's valence edge less the insulator's, and that for electrons is the insulator's conduction edge less the channel's. By our own rule, the glass's valence edge passes over one filled level for every 20 anions, which in oxides usually puts it 0.2 to 0.7 eV under the highest, and with nitrogen can put it further. Its conduction edge passes over up to as many empty levels that are spread over fewer than ten atoms.", "run_times": ["r²SCAN and HSE06 on the channel's crystal in our DFT code (4 atoms): 11 s on 16 vCPUs (Intel Xeon).", "melt, quench and vibrations of the glass with PET-MAD, 6 runs (106 atoms): 1,720 to 1,969 s each on 4 vCPUs (AMD EPYC).", "r²SCAN relaxation of the glass in our DFT code, 6 runs (106 atoms): 198 to 349 s each on 16 vCPUs (AMD EPYC, Intel Xeon).", "levels of the glass in our DFT code, once with HSE06 and twice with dielectric-dependent PBE0, 6 runs (106 atoms): 651 to 879 s each on 16 vCPUs (AMD EPYC, Intel Xeon).", "melt and quench of the insulator on the channel with PET-MAD, 10 runs (283 atoms): 747 to 3,498 s each on 16 vCPUs (AMD EPYC, Intel Xeon).", "r²SCAN relaxation of the stack in our DFT code, 10 runs (373 atoms): 627 to 1,147 s each on 16 vCPUs (Intel Xeon)."]}